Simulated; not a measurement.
{"title": "Co-reactant's ligand exchange, on α-cristobalite SiO₂(101) with 4.9 single silanols per nm²: first TaF₅ monomer binds at O–H and loses F as HF; and in this step NH₃ replaces the grafted group's F with NH₂, releasing HF", "sort": "co-reactant's ligand exchange", "process": "Steps of this sort occur in a co-reactant's half-cycle of atomic layer deposition. These molecules and this surface are one of many combinations that were calculated for comparison, and need not be a working process.", "equation": "O–TaF₄* + NH₃ → O–TaF₃(NH₂)* + HF", "notation": "A star marks what is bound to the surface. The atoms before a grafted atom count the surface's hydrogens that its ligands have taken, and it may be bonded to more.", "surface": "α-cristobalite SiO₂(101) with 4.9 single silanols per nm², carrying the product of O–H* + TaF₅ → O–TaF₄* + HF. Its Ta atom is bonded to one O and one OH of the face's own", "molecules": ["TaF₅, tantalum pentafluoride", "NH₃, ammonia", "HF, hydrogen fluoride"], "series": [{"series": "on several surfaces: first TaF₅ monomer binds at X–H and loses F as HF; and in this step NH₃ replaces the grafted group's F with NH₂, releasing HF", "what_changes": "the surface", "here": "α-cristobalite SiO₂(101) with 4.9 single silanols per nm²"}, {"series": "on α-cristobalite SiO₂(101) with 4.9 single silanols per nm²: first MF₅ binds at O–H and loses F as HF; and in this step NH₃ replaces the grafted group's F with NH₂, releasing HF", "what_changes": "the central atom M", "here": "Ta"}, {"series": "on α-cristobalite SiO₂(101) with 4.9 single silanols per nm²: first TaL₅ binds at O–H and loses L as HL; and in this step NH₃ replaces the grafted group's L with NH₂, releasing HL", "what_changes": "the ligand L", "here": "F"}, {"series": "on α-cristobalite SiO₂(101) with 4.9 single silanols per nm²: first TaF₅ monomer binds at O–H and loses F as HF; and in this step HY replaces the grafted group's F with Y, releasing HF", "what_changes": "the molecule HY", "here": "NH₃"}], "method": {"slab": "The slab was cut from the bulk crystal, with two sheets of tetrahedra. Its lowest layers are held at the bulk's places, and their cut bonds are capped with H. Its top was annealed with the learned potential PET-MAD-S 1.6, and r²SCAN+rVV10 then chose among several forms. The cell has r²SCAN+rVV10's own lattice constants. For this record DFT relaxed all but the 40 held atoms of the slab's 116 (TaSi₃₂H₁₅O₆₄F₄), in a periodic cell of 12.86 by 12.86 Å at 99° (1.63 nm²) that is 25 Å high. Any DFT that went into making the slab beforehand, as for its lattice constants, was done in our DFT code, another plane-wave PAW code.", "dft": "Plane-wave PAW DFT in VASP 6.6.1, with a cutoff of 500 eV, the Γ point alone, Gaussian smearing of 0.01 eV and a dipole correction. Each gas is one molecule in a box, at the same cutoff. The PAW datasets are VASP's F_GW_new, H_GW, N_GW_new, O_GW_new, Si and Ta_sv_GW, whose projectors are applied in real space on slabs. Structures were converged on r²SCAN+rVV10's own forces, to 0.03 eV/Å unless a doubt says otherwise, by our optimiser, in which a learned potential only chooses the next point. Each energy is then a single point from a fresh start, with its total moment held at a whole number. Where a closed shell on a slab had orbitals that polarise easily, or a narrow gap, a start with opposed moments was tried too, and a triplet if that won, if the gap was narrow or, in r²SCAN+rVV10, if one atom had filled and empty levels close together. A molecule with a small gap was tried at other total moments. Other methods began from r²SCAN+rVV10's moments, and on a slab kept an open shell's total. The lowest state is given, and that search can miss a lower one. The values in HSE06-D3(BJ), rev-vdW-DF2 and RPBE are such single points on r²SCAN+rVV10's structures, and not those methods' own minima or saddles. RPBE has no dispersion term, so can put a state that dispersion binds, as it does a large adsorbed molecule, far too high. Short launches in RPBE start each run, seed its spins, and print the charges of r²SCAN+rVV10's orbitals, which they then hold still. Their energies and forces, of which VASP can warn, aren't used.", "search": "Paths were searched with the potential PET-MAD (PET-MAD-S 1.6, learned from r²SCAN without spin), with D3(BJ) added. From 11 choices of reacting atoms it relaxed 215 poses with the bonds half made, tried to climb from 34 of them to saddles, and drove the bonds from 20 other starts, and found 24 paths, repeats included. The choices were of these sorts: at the grafted Ta, with the molecule's hydrogen going straight to the F; at the grafted Ta, with the molecule's proton passed on by an OH bonded to one Si and one Ta; at the grafted Ta, with the molecule's proton passed on by an OH bonded to one Si. A second learned potential made 172 further searches for saddles and relaxed 200 poses of the adsorbed gas. The path that is given began as the second potential's proposal. 8 of the lowest paths were then tried in DFT. The record gives one that runs downhill from the gas if there is one, and otherwise the lowest, preferring those without side reactions. Each saddle has a negative curvature in DFT, and was followed down on both sides. A lower path, or another reaction altogether, may exist. Any barrier between the gas and the path's start wasn't searched for in DFT.", "clusters": "A value “on a cluster” is the slab's in HSE06-D3(BJ), plus the named method's less HSE06-D3(BJ)'s on H8F4NO2SiTa, which is cut from each structure around the reacting atoms, with H on its 4 cut bonds. A gas is its own cluster. Those runs are PySCF's, all-electron and scalar-relativistic (X2C), with density fitting and no counterpoise correction. The functionals are in x2c-TZVPPall with added diffuse functions, and the VV10 and rVV10 terms are evaluated on densities that were converged without them. Whatever the cluster leaves out, such as most of a molecule's binding by dispersion, stays the hybrid's. As a test of the cut, the change from r²SCAN+rVV10 to HSE06-D3(BJ) in the barrier differs by 0.03 eV between cluster and slab, or 2% of that value. In six other cases, ωB97M-V's values on a cluster lay a mean 0.07 eV (6%) from its values on the whole slab in our DFT code, mostly binding more, and 0.19 eV (25%) for one adsorption.", "zero_point_terms": "They are harmonic, from the vibrations of 13 atoms at and around the reacting bonds, with all the others held. Each is for r²SCAN+rVV10's own states, and needn't suit a method whose value is between others. DFT's are from central differences of 0.03 Å, which soften the turning of an X–H, so that a free H₂'s or HF's reads up to about 200i cm⁻¹. "}, "known_errors": ["This sort of step missed our check against measurements. Against 4 measured apparent activation energies, of silanes with silica's OH and of water with Al–CH₃, with zero-point terms added, r²SCAN+rVV10 was off by 0.27 eV on average (31% of their mean size), and too low in 2. On the same structures the error was 0.26 eV (30%) in HSE06-D3(BJ), 0.28 eV (33%) in rev-vdW-DF2, 0.48 eV (56%) in RPBE. Of 5 differences over 0.3 eV between those cases, r²SCAN+rVV10 had the right sign in 3, and was off by 0.45 eV (55%) on average. One reference was measured in supercritical CO₂, and one is our slope through two measured rates. No barrier of a metal precursor, or on a nitride, was checked. As a rough test of energies, one molecule's ligand exchanges in r²SCAN+rVV10 released this share of a whole cycle's measured heat, which includes the film's condensation: 72% for Al₂O₃. These checks, and any counts of repeated searches, are from calculations in our DFT code, another code. On our DFT code's structures for 81 cases, VASP's barriers and energies differed from that code's by a mean 0.016 eV in r²SCAN+rVV10 (1.4% of their mean size), by 0.009 eV or less in HSE06-D3(BJ) and RPBE (under 1%), and by 0.031 eV in rev-vdW-DF2 (3%). In the 38 quickest of 64 cases that were repeated whole, r²SCAN+rVV10's values differed by a median 0.013 eV (1%). But three of those searches ended with another path or site, and had values up to fourfold, or 1.5 eV, apart.", "In 97 random steps of this kind, searched with one potential, a second search with twice the tries found a path more than 0.1 eV lower, or one with no barrier, in 16, where barriers averaged 0.9 eV. Three slower ones hadn't ended, and neither search can find a mechanism that wasn't among its routes.", "In our DFT code, a finer k-mesh moved barriers and reaction energies by under 0.01 eV on average (under 1%), and by 0.17 eV at most.", "Energies are electronic ones, extrapolated to no smearing, with no zero-point, thermal or entropy terms and no spin–orbit coupling. They hold for this slab and coverage, and the slab's size wasn't varied for this case."], "reacting_bonds": {"site_and_mechanism": "at the grafted Ta, with the molecule's proton passed on by an OH bonded to one Si and one Ta", "bonds_to_form": ["Ta112–N117", "H118–O104", "H108–F116"], "bonds_to_break": ["N117–H118", "O104–H108"], "bonds_free_to_break_or_stay": ["Ta112–F116"]}, "outcome": "One saddle was found on the path. The path's largest rise is from the path's start to the products apart.", "values": [{"quantity": "barrier", "definition": "The energy of the saddle less that of the path's start.", "eV": {"r²SCAN+rVV10": 1.5, "HSE06-D3(BJ)": 1.54, "rev-vdW-DF2": 1.46, "RPBE": 1.59, "ωB97M-V on a cluster": 1.58}, "agreement": "The slab's 3 methods with dispersion span 0.08 eV, or 5% of r²SCAN+rVV10's value.", "zero_point_term_to_add_eV": {"r²SCAN+rVV10": -0.11}}, {"quantity": "saddle's energy from the gas", "definition": "The energy of the saddle less that of the reactants apart. It's negative where the saddle lies below the gas's level.", "eV": {"r²SCAN+rVV10": 0.42, "HSE06-D3(BJ)": 0.42, "rev-vdW-DF2": 0.43, "RPBE": 0.8, "ωB97M-V on a cluster": 0.51}, "agreement": "The slab's 3 methods with dispersion agree on the sign, and span 0.01 eV, or 2% of r²SCAN+rVV10's value. RPBE, without dispersion, has the same sign as r²SCAN+rVV10.", "zero_point_term_to_add_eV": {"r²SCAN+rVV10": 0.01}}, {"quantity": "reverse barrier", "definition": "The energy of the saddle less that of the path's end.", "eV": {"r²SCAN+rVV10": 0.01, "HSE06-D3(BJ)": 0.01, "rev-vdW-DF2": 0.02, "RPBE": 0.02, "ωB97M-V on a cluster": 0.02}, "agreement": "The slab's 3 methods with dispersion span 0.01 eV.", "zero_point_term_to_add_eV": {"r²SCAN+rVV10": -0.01}}, {"quantity": "largest rise", "definition": "Each method's own largest rise from one state to a later one, between the reactants and the products, among the states that it calculated. In r²SCAN+rVV10 it's from the path's start to the products apart.", "eV": {"r²SCAN+rVV10": 2.08, "HSE06-D3(BJ)": 2.05, "rev-vdW-DF2": 1.95, "RPBE": 1.92, "ωB97M-V on a cluster": 2.05}, "agreement": "The slab's 3 methods with dispersion span 0.13 eV, or 6% of r²SCAN+rVV10's value.", "zero_point_term_to_add_eV": {"r²SCAN+rVV10": -0.16}}, {"quantity": "adsorption energy", "definition": "The energy of the path's start less that of the reactants apart. It's negative where the gas binds. The value includes a change of the surface's own, in which O104–Ta112 parted. Only places near the reacting sites were searched.", "eV": {"r²SCAN+rVV10": -1.08, "HSE06-D3(BJ)": -1.12, "rev-vdW-DF2": -1.03, "RPBE": -0.79, "ωB97M-V on a cluster": -1.08}, "agreement": "The slab's 3 methods with dispersion agree on the sign, and span 0.09 eV, or 8% of r²SCAN+rVV10's value. RPBE, without dispersion, has the same sign as r²SCAN+rVV10.", "zero_point_term_to_add_eV": {"r²SCAN+rVV10": 0.12}}, {"quantity": "reaction energy", "definition": "The energy of the products apart less that of the reactants apart. It's negative where the step releases energy. The surface after was relaxed from this path's end, and may not be in its lowest form.", "eV": {"r²SCAN+rVV10": 1.0, "HSE06-D3(BJ)": 0.93, "rev-vdW-DF2": 0.92, "RPBE": 1.13, "ωB97M-V on a cluster": 0.97}, "agreement": "The slab's 3 methods with dispersion agree on the sign, and span 0.08 eV, or 8% of r²SCAN+rVV10's value. RPBE, without dispersion, has the same sign as r²SCAN+rVV10.", "zero_point_term_to_add_eV": {"r²SCAN+rVV10": -0.04}}, {"quantity": "reaction energy to the lowest product found", "definition": "The same equation's energy, to the lowest product of a separate search over sites and conformers, which a learned potential proposed and DFT relaxed. No path to that product was calculated. This case's series take this value. Its route or site, before it relaxed: at the grafted Ta, with the molecule's hydrogen going straight to the F. In it Ta112 is bonded to F116, O98, F115, F114, N117 and O104; N117 is bonded to H119, H120 and Ta112.", "eV": {"r²SCAN+rVV10": 0.74, "HSE06-D3(BJ)": 0.64, "rev-vdW-DF2": 0.7, "RPBE": 0.81}, "agreement": "The slab's 3 methods with dispersion agree on the sign, and span 0.10 eV, or 14% of r²SCAN+rVV10's value. RPBE, without dispersion, has the same sign as r²SCAN+rVV10."}, {"quantity": "reaction energy before anything leaves", "definition": "The energy of the path's end less that of the reactants apart.", "eV": {"r²SCAN+rVV10": 0.41, "HSE06-D3(BJ)": 0.41, "rev-vdW-DF2": 0.41, "RPBE": 0.78, "ωB97M-V on a cluster": 0.49}, "agreement": "The slab's 3 methods with dispersion agree on the sign, and span 0.00 eV, or 0% of r²SCAN+rVV10's value. RPBE, without dispersion, has the same sign as r²SCAN+rVV10.", "zero_point_term_to_add_eV": {"r²SCAN+rVV10": 0.02}}, {"quantity": "desorption energy of what leaves", "definition": "The energy of the products apart less that of the path's end. It includes the surface's relaxation afterwards, and no barrier to it was searched for.", "eV": {"r²SCAN+rVV10": 0.58, "HSE06-D3(BJ)": 0.52, "rev-vdW-DF2": 0.51, "RPBE": 0.35, "ωB97M-V on a cluster": 0.48}, "agreement": "The slab's 3 methods with dispersion agree on the sign, and span 0.07 eV, or 12% of r²SCAN+rVV10's value. RPBE, without dispersion, has the same sign as r²SCAN+rVV10.", "zero_point_term_to_add_eV": {"r²SCAN+rVV10": -0.06}}], "rate_constants": {"about": "log₁₀ of rates in s⁻¹ over one saddle at one site, by harmonic transition-state theory. Each takes its method's energies, and r²SCAN+rVV10's quantum vibrations of the atoms that the zero-point terms cover, with those under 50 cm⁻¹ raised to that. The spread is that of the methods with dispersion. It isn't the whole error, since tunnelling, other paths, anharmonic motion and the other atoms' entropy are left out. None is given where a barrier is too low for the theory, or from a molecule that the method binds by under 3kT. They haven't been checked against measurements, and aren't rates of growth or etching.", "tables": [{"of": "From the gas over the saddle. It's for a free site and an ideal gas at 1 Torr, and holds while adsorbed molecules mostly desorb again. None is given where they would mostly fill the site. The products lie above this saddle, so the whole step can be far slower.", "rates": [{"celsius": 200, "log10_per_second": {"r²SCAN+rVV10": null, "HSE06-D3(BJ)": null, "rev-vdW-DF2": -2.9, "RPBE": -6.8, "ωB97M-V on a cluster": null}}, {"celsius": 300, "log10_per_second": {"r²SCAN+rVV10": -2.0, "HSE06-D3(BJ)": -1.9, "rev-vdW-DF2": -2.1, "RPBE": -5.3, "ωB97M-V on a cluster": -2.7}, "spread_in_decades": 0.8}, {"celsius": 400, "log10_per_second": {"r²SCAN+rVV10": -1.4, "HSE06-D3(BJ)": -1.4, "rev-vdW-DF2": -1.5, "RPBE": -4.3, "ωB97M-V on a cluster": -2.1}, "spread_in_decades": 0.7}]}, {"of": "From the path's start over the saddle. The molecule can desorb instead, so this doesn't rank gases by how readily they react. The products lie above this saddle, so the whole step can be far slower.", "rates": [{"celsius": 100, "log10_per_second": {"r²SCAN+rVV10": -7.0, "HSE06-D3(BJ)": -7.4, "rev-vdW-DF2": -6.5, "RPBE": -8.2, "ωB97M-V on a cluster": -8.0}, "spread_in_decades": 1.5}, {"celsius": 200, "log10_per_second": {"r²SCAN+rVV10": -3.0, "HSE06-D3(BJ)": -3.4, "rev-vdW-DF2": -2.6, "RPBE": -4.0, "ωB97M-V on a cluster": -3.9}, "spread_in_decades": 1.3}, {"celsius": 300, "log10_per_second": {"r²SCAN+rVV10": -0.5, "HSE06-D3(BJ)": -0.8, "rev-vdW-DF2": -0.1, "RPBE": -1.3, "ωB97M-V on a cluster": -1.2}, "spread_in_decades": 1.1}, {"celsius": 400, "log10_per_second": {"r²SCAN+rVV10": 1.3, "HSE06-D3(BJ)": 1.1, "rev-vdW-DF2": 1.6, "RPBE": 0.7, "ωB97M-V on a cluster": 0.7}, "spread_in_decades": 0.9}]}]}, "notes": ["HSE06-D3(BJ)'s exact exchange is on VASP's coarser grid (PRECFOCK = Fast). "], "states": {"about": "All of these are r²SCAN+rVV10's, unless a key names another method. An atom's number is its place in the cell, and a bonded neighbour is any atom within about 1.3 times the sum of the covalent radii, which at a saddle can be a mere contact. Energies count from the surface before the step, with any arriving gas far away. An imaginary wavenumber is from DFT's curvature along a direction that the optimiser's model gave, so its size is roughly a lower limit. Stiff vibrations are the harmonic ones above 1300 cm⁻¹, of the atoms around the reacting bonds alone. A slab's gap and edges are those of the whole thin slab at its k-points, surface states and underside included, so they aren't the material's own. Where a molecule has no bound empty level, its LUMO is a state of its box. The dipole is the whole cell's, and is positive where its positive end is on top. Bader's charges are from VASP's smooth valence density, in basins that critic2 found, and in tests lay up to 0.23 e from those of our DFT code (about 6% of Si's, and 10% of H's). ", "in_order": [{"state": "the surface before the step", "is": "a minimum", "lengths_Å": {"H108–F116": 2.26, "O104–H108": 0.97, "Ta112–F116": 1.89}, "stiff_vibrations_per_cm": [3735], "bonded_neighbours_Å": {"O104": "H108 0.97, Si81 1.68, Ta112 2.29", "H108": "O104 0.97", "Ta112": "F113 1.84, F116 1.89, F115 1.90, F114 1.91, O98 1.91, O104 2.29", "F116": "Ta112 1.89"}, "bader_charges_e": {"O104": -1.47, "H108": 0.7, "Ta112": 3.15, "F116": -0.66}, "gap_eV": {"r²SCAN+rVV10": 4.99, "HSE06-D3(BJ)": 6.3}, "band_edges_from_the_vacuum_eV": {"r²SCAN+rVV10": {"highest_filled": -8.42, "lowest_empty": -3.42}, "HSE06-D3(BJ)": {"highest_filled": -9.36, "lowest_empty": -3.06}}, "dipole_e_Å": -0.36}, {"state": "the arriving gas", "is": "a molecule of NH₃", "lengths_Å": {"N117–H118": 1.01}, "stiff_vibrations_per_cm": [1663, 1665, 3449, 3570, 3574], "bonded_neighbours_Å": {"N117": "H119 1.01, H118 1.01, H120 1.01", "H118": "N117 1.01"}, "bader_charges_e": {"N117": -1.23, "H118": 0.41}, "homo_lumo_gap_eV": {"r²SCAN+rVV10": 6.21, "HSE06-D3(BJ)": 6.75}}, {"state": "the path's start", "is": "a minimum", "energy_eV": -1.08, "lengths_Å": {"Ta112–N117": 2.28, "H118–O104": 1.99, "H108–F116": 1.89, "N117–H118": 1.03, "O104–H108": 0.97, "Ta112–F116": 1.95}, "stiff_vibrations_per_cm": [1314, 1634, 1659, 3326, 3476, 3534, 3659], "bonded_neighbours_Å": {"O104": "H108 0.97, Si81 1.63", "H108": "O104 0.97", "Ta112": "F115 1.87, F114 1.87, F113 1.89, F116 1.95, O98 1.90, N117 2.28", "F116": "Ta112 1.95", "N117": "H119 1.02, H120 1.02, H118 1.03, Ta112 2.28", "H118": "N117 1.03"}, "bader_charges_e": {"O104": -1.45, "H108": 0.66, "Ta112": 3.13, "F116": -0.72, "N117": -1.35, "H118": 0.53, "sum over the atoms from the gas": 0.14}, "gap_eV": {"r²SCAN+rVV10": 5.31, "HSE06-D3(BJ)": 6.56}, "dipole_e_Å": -0.16, "other_bonds_since_the_reactants": "O104–Ta112 parted"}, {"state": "the saddle", "is": "a saddle", "energy_eV": 0.42, "lengths_Å": {"Ta112–N117": 2.0, "H118–O104": 0.98, "H108–F116": 1.06, "N117–H118": 2.29, "O104–H108": 1.3, "Ta112–F116": 2.18}, "angles_deg": {"H118–N117–Ta112": 108, "F116–Ta112–N117": 87, "N117–H118–O104": 130, "H108–O104–H118": 101, "O104–H108–F116": 174, "Ta112–F116–H108": 114}, "stiff_vibrations_per_cm": [1421, 1521, 1854, 3496, 3566, 3593], "bonded_neighbours_Å": {"O104": "H118 0.98, Si81 1.67", "H108": "F116 1.06", "Ta112": "F114 1.86, F113 1.88, F115 1.93, F116 2.18, O98 1.93, N117 2.00", "F116": "H108 1.06, Ta112 2.18", "N117": "H120 1.01, H119 1.01, Ta112 2.00", "H118": "O104 0.98"}, "bader_charges_e": {"O104": -1.47, "H108": 0.73, "Ta112": 3.08, "F116": -0.77, "N117": -1.4, "H118": 0.71}, "gap_eV": {"r²SCAN+rVV10": 4.7, "HSE06-D3(BJ)": 5.77}, "dipole_e_Å": -0.5, "other_bonds_since_the_reactants": "O104–Ta112 parted"}, {"state": "the path's end", "is": "a minimum", "energy_eV": 0.41, "lengths_Å": {"Ta112–N117": 1.99, "H118–O104": 0.97, "H108–F116": 1.04, "N117–H118": 2.78, "O104–H108": 1.33, "Ta112–F116": 2.19}, "stiff_vibrations_per_cm": [1357, 1525, 2051, 3505, 3601, 3646], "bonded_neighbours_Å": {"O104": "H118 0.97, Si81 1.67", "H108": "F116 1.04", "Ta112": "F114 1.86, F113 1.88, F115 1.94, F116 2.19, O98 1.94, N117 1.99", "F116": "H108 1.04, Ta112 2.19", "N117": "H120 1.01, H119 1.01, Ta112 1.99", "H118": "O104 0.97"}, "bader_charges_e": {"O104": -1.47, "H108": 0.75, "Ta112": 3.07, "F116": -0.78, "N117": -1.39, "H118": 0.71}, "gap_eV": {"r²SCAN+rVV10": 4.63, "HSE06-D3(BJ)": 5.7}, "dipole_e_Å": -0.55, "other_bonds_since_the_reactants": "O104–Ta112 parted"}, {"state": "the surface after the step", "is": "a minimum", "lengths_Å": {"Ta112–N117": 1.97, "H118–O104": 0.97, "N117–H118": 2.63}, "stiff_vibrations_per_cm": [1534, 3508, 3602, 3640], "bonded_neighbours_Å": {"O104": "H118 0.97, Si81 1.67, Ta112 2.35", "Ta112": "F114 1.86, F113 1.88, F115 1.95, O98 1.93, O104 2.35, N117 1.97", "N117": "H120 1.01, H119 1.01, Ta112 1.97", "H118": "O104 0.97"}, "bader_charges_e": {"O104": -1.46, "Ta112": 3.04, "N117": -1.37, "H118": 0.69}, "gap_eV": {"r²SCAN+rVV10": 4.61, "HSE06-D3(BJ)": 5.69}, "band_edges_from_the_vacuum_eV": {"r²SCAN+rVV10": {"highest_filled": -7.45, "lowest_empty": -2.83}, "HSE06-D3(BJ)": {"highest_filled": -8.18, "lowest_empty": -2.49}}, "dipole_e_Å": -0.49}, {"state": "the leaving gas", "is": "a molecule of HF", "lengths_Å": {"H108–F116": 0.92}, "stiff_vibrations_per_cm": [4050], "bonded_neighbours_Å": {"H108": "F116 0.92", "F116": "H108 0.92"}, "bader_charges_e": {"H108": 0.76, "F116": -0.76}, "homo_lumo_gap_eV": {"r²SCAN+rVV10": 9.72, "HSE06-D3(BJ)": 10.73}}]}, "structures": {"about": "Positions in Å of the reacting groups and the atoms that hold them, with the vacuum along +z. The slab is periodic in its plane, so two bonded atoms may be printed a cell apart. The minima and saddles are r²SCAN+rVV10's.", "the path's start": "Si81 5.11 12.31 12.80; O98 1.17 11.17 13.82; O104 4.86 11.68 14.29; H108 4.31 12.24 14.85; Ta112 1.23 11.30 15.72; F113 1.79 11.18 17.51; F114 0.18 9.76 15.94; F115 -0.16 12.53 15.93; F116 2.59 12.68 15.52; N117 2.93 9.80 15.46; H118 3.74 10.19 14.97; H119 3.26 9.46 16.36; H120 2.64 8.99 14.92", "the saddle": "Si81 5.13 12.27 12.72; O98 1.28 11.16 13.86; O104 4.91 11.65 14.26; H108 3.95 12.21 14.94; Ta112 1.52 11.13 15.77; F113 2.18 11.15 17.53; F114 0.00 10.15 16.14; F115 0.66 12.86 15.94; F116 3.10 12.60 15.44; N117 2.91 9.73 15.44; H118 4.68 10.70 14.36; H119 3.46 9.33 16.19; H120 3.03 9.19 14.59", "the path's end": "Si81 5.11 12.24 12.70; O98 1.27 11.18 13.88; O104 4.91 11.51 14.18; H108 3.96 11.98 14.98; Ta112 1.43 11.11 15.80; F113 2.00 11.06 17.59; F114 -0.22 10.31 16.10; F115 0.76 12.93 15.95; F116 3.18 12.40 15.53; N117 2.65 9.57 15.52; H118 4.90 10.54 14.20; H119 3.18 9.14 16.28; H120 2.86 9.11 14.65"}, "run_times": ["search for the lowest product with the learned potential PET-MAD and D3(BJ), 2 runs (118 to 120 atoms): 548 to 775 s each on 16 vCPUs (AMD EPYC).", "first guesses at the step's saddles with the learned potential PET-MAD and D3(BJ), 2 runs (118 to 120 atoms): 335 to 391 s each on 16 vCPUs (AMD EPYC, Intel Xeon).", "relaxations with a learned potential, and not DFT, 3 runs (116 to 120 atoms): 36 to 49 s each on one shared H100.", "checks of the proposed structures with the learned potential PET-MAD and D3(BJ), 3 runs (118 to 120 atoms): 32 to 505 s each on 8 vCPUs (AMD EPYC, Intel Xeon).", "search for the step's paths with the learned potential PET-MAD and D3(BJ) (120 atoms): 8,407 s on 16 vCPUs (AMD EPYC).", "searches for saddles and their ends with a learned potential, and not DFT, 3 runs (120 atoms): 52 to 325 s each on one shared H100.", "single points of a molecule or a capped cluster in HSE06-D3(BJ), ωB97M-V, r²SCAN+rVV10, in a triple-zeta basis, in PySCF, 7 runs (2 to 17 atoms): 7 to 386 s each on 8 vCPUs (AMD EPYC, Intel Xeon)."]}